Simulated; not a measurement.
{"formula": "LiFeSi2O6", "space_group": "C2/c", "property": "phonon spectrum", "method": {"name": "harmonic phonons by finite displacements in r²SCAN+U", "program": "Our DFT code for the forces and phonopy 4.13 for the interpolation, with our own scripts for the force constants and sums", "known_error": "In our tests of r²SCAN, 11 of 136 crystals with a measured structure had an imaginary mode, and in 7 crystals whose lowest mode was at 20i to 73i cm⁻¹, VASP's lay within 9 cm⁻¹ of it."}, "notes": ["The force constants are from frozen waves at 6 distinct wavevectors, on a superlattice that is at least 10 Å across.", "The LO–TO splitting is from Born charges and ε∞ found by perturbation theory in our DFT code with PBEsol+U, on the crystal as relaxed in PBEsol+U, with a U of 3.5 eV on Fe, so the longitudinal modes and the highest frequency are less sure than the rest.", "The optical frequencies at Γ are without the shift of the longitudinal modes.", "The zone's boundary is listed only where a wave doubles the cell.", "The dispersion's lines are in the reciprocal axes of the conventional cell, and run from Γ up to the wave that doubles the primitive cell. A point with * is interpolated, which is least sure for the lowest branches, and can make a real mode imaginary. At ζ = 0 the longitudinal modes have their shift for that direction.", "A negative frequency is an imaginary one.", "Wavevectors q are in the reciprocal axes of the conventional cell.", "The remaining notes are on the crystal's structure and ground state.", "In our tests on oxides, the gap in r²SCAN with a U missed measured ones by 0.5 eV on average, and was about as often too wide as too narrow.", "r²SCAN+U can choose the wrong magnetic order, or give one to a crystal that really has none."], "caution": "Some of these results are doubtful; see the notes after them.", "structure": {"cell": {"a": 9.673, "b": 8.712, "c": 5.302, "beta": 110.26}, "sites": [["Li", "4e", 0, 0.2488, 0.25], ["Fe", "4e", 0, 0.6025, 0.25], ["Si", "8f", 0.2025, 0.0894, 0.7336], ["O", "8f", 0.1169, 0.4145, 0.1498], ["O", "8f", 0.1316, 0.2575, 0.666], ["O", "8f", 0.1441, -0.0044, 0.4506]], "relaxed_in": "r²SCAN+U (U = 2.5 eV on Fe)", "starting_structure": "a measured one from the Crystallography Open Database"}, "values": {"has_imaginary_modes": true, "most_imaginary_frequency_cm-1": -46, "most_imaginary_at": "q = (1, 0, 0)", "highest_frequency_cm-1": 1165, "optical_frequencies_at_gamma_cm-1": [80, 81, 133, 167, 171, 178, 194, 214, 214, 237, 241, 244, 262, 264, 284, 286, 288, 296, 300, 321, 324, 330, 350, 355, 355, 371, 376, 377, 390, 400, 402, 434, 445, 471, 490, 492, 515, 541, 552, 552, 568, 635, 678, 780, 782, 849, 855, 869, 929, 973, 997, 1003, 1020, 1036, 1042, 1092, 1098], "highest_longitudinal_frequency_at_gamma_cm-1": 1165, "frequencies_at_zone_boundary_cm-1": {"q = (1, 0, 0)": [-46, 69, 107, 131, 136, 149, 151, 162, 172, 203, 207, 223, 229, 246, 255, 270, 271, 292, 296, 300, 305, 311, 318, 325, 338, 342, 347, 352, 378, 380, 398, 398, 399, 439, 439, 446, 453, 486, 495, 513, 531, 534, 540, 579, 663, 678, 772, 791, 858, 864, 884, 955, 983, 988, 992, 1036, 1037, 1092, 1113, 1124], "q = (1/2, 1/2, 0)": [58, 75, 97, 103, 124, 124, 130, 177, 178, 194, 206, 218, 230, 236, 258, 268, 273, 286, 288, 298, 301, 312, 320, 321, 347, 349, 350, 356, 376, 378, 381, 394, 395, 424, 432, 462, 464, 471, 517, 522, 525, 552, 554, 569, 648, 680, 777, 786, 852, 859, 920, 928, 964, 986, 1025, 1035, 1045, 1066, 1099, 1144], "q = (1/2, 1/2, 1/2)": [75, 89, 126, 138, 149, 161, 182, 194, 203, 205, 226, 230, 246, 254, 268, 274, 275, 283, 284, 290, 301, 302, 307, 318, 329, 349, 350, 359, 366, 374, 376, 397, 417, 424, 445, 446, 476, 482, 490, 513, 543, 555, 564, 574, 685, 691, 716, 718, 863, 867, 905, 905, 966, 978, 1009, 1030, 1093, 1098, 1114, 1119], "q = (1, 0, 1/2)": [106, 106, 130, 130, 157, 157, 189, 189, 205, 205, 243, 243, 249, 249, 258, 258, 283, 283, 289, 289, 299, 299, 315, 315, 329, 329, 358, 358, 378, 378, 393, 393, 429, 429, 440, 440, 468, 468, 505, 505, 555, 555, 560, 560, 674, 674, 722, 722, 873, 873, 900, 900, 967, 967, 1039, 1039, 1097, 1097, 1109, 1109], "q = (0, 0, 1/2)": [111, 111, 136, 136, 159, 159, 167, 167, 193, 193, 229, 229, 244, 244, 262, 262, 281, 281, 291, 291, 304, 304, 311, 311, 331, 331, 341, 341, 356, 356, 407, 407, 421, 421, 446, 446, 475, 475, 507, 507, 551, 551, 578, 578, 692, 692, 711, 711, 877, 877, 899, 899, 979, 979, 998, 998, 1092, 1092, 1127, 1127]}, "dispersion_cm-1": {"(ζ, 0, 0)": {"ζ = 0": [0, 0, 0, 81, 81, 133, 167, 171, 178, 194, 214, 214, 237, 241, 246, 261, 264, 285, 288, 296, 300, 321, 324, 324, 330, 350, 355, 355, 376, 377, 390, 392, 402, 423, 435, 445, 471, 490, 492, 515, 541, 551, 558, 568, 648, 678, 780, 782, 849, 855, 929, 953, 973, 1003, 1020, 1032, 1042, 1073, 1091, 1098], "ζ = 1/2*": [27, 63, 76, 106, 130, 131, 146, 159, 185, 188, 200, 215, 233, 253, 253, 256, 279, 281, 298, 302, 302, 313, 314, 329, 331, 334, 357, 365, 374, 387, 387, 396, 405, 427, 431, 440, 471, 488, 494, 516, 537, 543, 546, 572, 655, 679, 774, 788, 852, 860, 908, 961, 967, 1000, 1001, 1034, 1039, 1091, 1105, 1109], "ζ = 1": [-46, 69, 107, 131, 136, 149, 151, 162, 172, 203, 207, 223, 229, 246, 255, 270, 271, 292, 296, 300, 305, 311, 318, 325, 338, 342, 347, 352, 378, 380, 398, 398, 399, 439, 439, 446, 453, 486, 495, 513, 531, 534, 540, 579, 663, 678, 772, 791, 858, 864, 884, 955, 983, 988, 992, 1036, 1037, 1092, 1113, 1124]}, "(0, ζ, 0)": {"ζ = 0": [0, 0, 0, 80, 81, 133, 167, 178, 189, 194, 214, 214, 237, 241, 244, 261, 268, 284, 286, 296, 300, 304, 324, 325, 330, 350, 355, 355, 371, 376, 390, 400, 400, 414, 434, 469, 471, 490, 507, 515, 551, 552, 565, 568, 635, 678, 781, 782, 855, 856, 869, 929, 973, 997, 1020, 1036, 1042, 1054, 1098, 1165], "ζ = 1/2*": [40, 87, 96, 97, 120, 130, 158, 158, 186, 187, 207, 218, 223, 234, 265, 269, 278, 284, 289, 297, 309, 314, 321, 325, 326, 343, 354, 365, 371, 380, 386, 390, 395, 425, 446, 459, 468, 469, 515, 516, 533, 546, 550, 573, 653, 680, 777, 786, 857, 860, 874, 949, 968, 990, 1013, 1036, 1039, 1072, 1097, 1155], "ζ = 1": [-46, 69, 107, 131, 136, 149, 151, 162, 172, 203, 207, 223, 229, 246, 255, 270, 271, 292, 296, 300, 305, 311, 318, 325, 338, 342, 347, 352, 378, 380, 398, 398, 399, 439, 439, 446, 453, 486, 495, 513, 531, 534, 540, 579, 663, 678, 772, 791, 858, 864, 884, 955, 983, 988, 992, 1036, 1037, 1092, 1113, 1124]}, "(0, 0, ζ)": {"ζ = 0": [0, 0, 0, 81, 81, 133, 167, 171, 178, 194, 214, 218, 237, 241, 261, 262, 264, 284, 288, 296, 300, 304, 321, 324, 330, 350, 355, 358, 371, 376, 377, 390, 401, 402, 445, 471, 490, 492, 515, 541, 545, 551, 563, 568, 635, 678, 780, 782, 849, 855, 885, 929, 973, 998, 1003, 1020, 1042, 1091, 1098, 1131], "ζ = 1/4*": [70, 76, 110, 135, 138, 149, 170, 179, 182, 201, 210, 224, 237, 241, 248, 260, 270, 276, 278, 293, 296, 303, 314, 321, 328, 339, 347, 353, 363, 386, 389, 398, 402, 424, 434, 469, 476, 497, 519, 524, 534, 558, 560, 578, 646, 682, 746, 760, 864, 871, 883, 922, 976, 986, 1000, 1010, 1065, 1099, 1105, 1133], "ζ = 1/2": [111, 111, 136, 136, 159, 159, 167, 167, 193, 193, 229, 229, 244, 244, 262, 262, 281, 281, 291, 291, 304, 304, 311, 311, 331, 331, 341, 341, 356, 356, 407, 407, 421, 421, 446, 446, 475, 475, 507, 507, 551, 551, 578, 578, 692, 692, 711, 711, 877, 877, 899, 899, 979, 979, 998, 998, 1092, 1092, 1127, 1127]}}, "density_of_states": {"bin_width_cm-1": 100, "percent_of_modes": [3, 12, 18, 19, 10, 10, 3, 3, 5, 6, 7, 3], "percent_imaginary": "<0.1"}, "mean_frequency_cm-1": null, "zero_point_energy_meV_per_atom": null, "vibrational_entropy_J_per_K_mol_atoms": null, "isochoric_heat_capacity_J_per_K_mol_atoms": null}, "ground_state": {"method": "r²SCAN+U", "program": "our DFT code", "energy_above_hull_meV_per_atom": 0, "magnetic_order": "antiferromagnetic"}, "notes_on_the_results": {"notes": ["There are imaginary modes at 1 of the 6 wavevectors that were calculated. The lowest calculated mode is 46i cm⁻¹ at the zone-boundary point q = (1, 0, 0). It has 84% of its kinetic energy on O. O moves furthest. So the crystal would distort at 0 K, unless zero-point motion prevents it. Heat can make such a structure stable, which harmonic phonons can't show.", "The sums over the modes don't count as values, since they need every mode to be real. With every imaginary mode taken as a real one of the same size, the sums over the zone give a mean frequency of 481 cm⁻¹, a zero-point energy of 89.4 meV per atom, and at 298 K an entropy of 14.8 and a heat capacity of 16.5 J/(K·mol of atoms). The lowest gap in the spectrum runs from 588 to 635 cm⁻¹.", "The forces are those of its calculated antiferromagnetic order at 0 K."]}, "run_times": {"this_property": ["Our DFT code, r²SCAN+U single point, 139 runs (spin-polarised): from 27 s (40 atoms, 48 k-points) to 2.0 min (80 atoms, 24 k-points) on 16 vCPUs (AMD EPYC), summing to 2.2 h.", "Our DFT code, PBEsol+U single point (40 atoms, 24 k-points, spin-polarised): 26 s on 4 vCPUs (AMD EPYC).", "Our DFT code, PBEsol+U single point (40 atoms, 96 k-points, spin-polarised): 19 s on 16 vCPUs (AMD EPYC).", "Our DFT code, PBEsol+U relaxation (40 atoms, 24 k-points, spin-polarised, 6 steps): 17 s on 16 vCPUs (AMD EPYC).", "Our DFT code, PBEsol+U single point with band energies, 2 runs (40 atoms, 96 k-points, spin-polarised): 37 s (bands at 52 k-points) and 49 s (bands at 67 k-points) on 16 vCPUs (AMD EPYC).", "Our DFT code, PBEsol+U DFPT permittivity and Born charges with their ground state (40 atoms, 45 k-points, further k-points of its own for the field's response, spin-polarised): 47 s on 16 vCPUs (AMD EPYC).", "phonopy, phonon spectrum and thermal properties from given force constants (20 atoms): 7 s on 4 vCPUs (AMD EPYC).", "phonopy, phonon density of states from given force constants (20 atoms): 4 s on 4 vCPUs (AMD EPYC).", "phonopy, phonon dispersion from given force constants (20 atoms): 2 s on 4 vCPUs (AMD EPYC).", "Together these used 36 vCPU-hours."]}}